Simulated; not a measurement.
{"formula": "La2Ti2O7", "space_group": "Fd-3m", "property": "Seebeck coefficient against doping and temperature", "of": {"carriers": "electrons"}, "method": {"name": "Boltzmann equation at a constant relaxation time, on HSE06's bands with spin–orbit coupling, as our own script fitted them to its levels and r²SCAN's", "program": "The DFT code and BoltzTraP2 26.3.1", "known_error": "In our only tests with gaps over 1 eV in r²SCAN, on three oxides and TiCoSb, whose gaps reach 2.2 eV, it fell short of all 14 measured coefficients, typically by a third."}, "notes": ["BoltzTraP2 interpolated the bands from 36 k-points that symmetry leaves distinct, and misses further points near the edges by about 4 meV.", "Each mass is that of one parabolic band with as many electrons and the same conductivity or Seebeck coefficient.", "While one sign of carrier conducts, the coefficient depends on how the relaxation time changes with energy, and not on its length. The second set of values has scattering in proportion to the density of states, which in doped crystals missed measurements by more, nearly always falling short, and sometimes had the wrong sign.", "Doping only moves the Fermi level in the static crystal's bands, which is crude at 10²¹ per cm³. Phonon drag and polarons are left out, and whether the crystal can be so doped or so heated isn't calculated.", "The remaining notes are on the crystal's structure and ground state.", "In a wide-gap oxide of Ti, V, Nb, Ta, Mo or W, the gap in r²SCAN is typically 0 to 15% below the measured edge of absorption, by our tests."], "caution": "The crystal's structure or ground state is in some doubt; see the notes after the results.", "values": {"net_doping_per_cm3": [1e+18, 1e+19, 1e+20, 1e+21], "seebeck_coefficient_microvolt_per_K": {"300 K": [-551, -355, -174, -84], "600 K": [-697, -499, -309, -162], "900 K": [-791, -593, -398, -220]}, "seebeck_coefficient_with_scattering_by_density_of_states_microvolt_per_K": {"300 K": [-482, -286, -108, 17], "600 K": [-592, -394, -202, -37], "900 K": [-674, -476, -280, -98]}, "conductivity_over_relaxation_time_1e18_per_ohm_m_s": {"300 K": [0.025, 0.25, 2.3, 14], "600 K": [0.015, 0.15, 1.5, 11], "900 K": [0.0097, 0.097, 0.95, 8.1]}, "fermi_level_above_the_conduction_band_bottom_eV": {"300 K": [-0.1, -0.04, 0.03, 0.15], "600 K": [-0.28, -0.16, -0.04, 0.1], "900 K": [-0.51, -0.33, -0.15, 0.04]}, "conductivity_mass_in_electron_masses": {"300 K": [1.1, 1.1, 1.2, 2.0], "600 K": [1.8, 1.8, 1.9, 2.6], "900 K": [2.9, 2.9, 3.0, 3.5]}, "seebeck_mass_in_electron_masses": {"300 K": [1.6, 1.6, 1.7, 3.0], "600 K": [2.4, 2.4, 2.5, 3.4], "900 K": [3.3, 3.4, 3.4, 3.8]}, "highest_power_factor_over_relaxation_time_1e10_W_per_m_K2_s": {"300 K": 10, "600 K": 29, "900 K": 39}, "doping_at_that_power_factor_per_cm3": {"300 K": 1e+21, "600 K": 1e+21, "900 K": 1e+21}, "seebeck_coefficient_at_that_power_factor_microvolt_per_K": {"300 K": -84, "600 K": -162, "900 K": -220}, "with_a_coefficient_of_at_least_100_microvolt_per_K": {"highest_power_factor_over_relaxation_time_1e10_W_per_m_K2_s": {"300 K": 7.8}, "doping_at_that_power_factor_per_cm3": {"300 K": 4e+20}, "seebeck_coefficient_at_that_power_factor_microvolt_per_K": {"300 K": -101}}, "gap_of_these_bands_eV": 4.41}, "structure": {"origin_choice": 2, "cell": {"a": 10.428}, "sites": [["La", "16c", 0, 0, 0], ["Ti", "16d", 0.5, 0.5, 0.5], ["O", "8a", 0.125, 0.125, 0.125], ["O", "48f", 0.428, 0.125, 0.125]], "relaxed_in": "r²SCAN", "starting_structure": "a calculated one from the Open Quantum Materials Database"}, "ground_state": {"method": "r²SCAN", "program": "dft", "energy_above_hull_meV_per_atom": 62, "magnetic_order": "none"}, "notes_on_the_results": {"notes": ["The bands are r²SCAN's, corrected by a fit to HSE06's own levels at 33 k-points. Near the edges the fit misses a point that is left out of it by about 1 meV, on average.", "The bands have a gap of 4.41 eV, against a gap of 3.26 eV in r²SCAN with spin–orbit coupling. HSE06 places f bands only roughly, so these results would be unreliable if the narrow f bands of La lay near a band edge, which this calculation doesn't tell.", "Within 0.3 eV of their bottom, the conduction bands have minima at Γ (one valley, shared by 2 bands), at Γ (one valley, 0.19 eV higher), at Γ (one valley, shared by 2 bands, 0.22 eV higher) and at W (6 valleys, 0.27 eV higher). Valleys with a barrier of under 15 meV between them count as one.", "The highest power factor is sought among the dopings of 10¹⁷ to 10²¹ per cm³ that give the coefficient the carriers' own sign, and leave the Fermi level within 0.5 eV of the gap. At 300, 600 and 900 K it is still rising at one of those limits. At 300 K its coefficient is under 100 μV/K in size, so the carriers' own conduction of heat would leave a poor thermoelectric.", "The remaining notes are on the crystal's structure and ground state.", "The crystal lies 62 meV per atom above another structure of this formula, a measured one (COD 1001022) in space group P2_1."]}, "run_times": {"this_property": ["r²SCAN+SOC single point with band energies, 4 runs (22 atoms, 3×3×3 k-mesh): from 10 s (bands at 7 k-points) to 59 s (bands at 47 k-points) on 16 vCPUs (Intel Xeon), summing to 1.9 min.", "Gaussian-process model of a hybrid's correction to the bands, 3 runs: 1 s each on 4 vCPUs (AMD EPYC), summing to 3 s.", "HSE06+SOC single point with band energies, 3 runs (22 atoms, 16 k-points, light settings): from 1.8 min (bands at 9 k-points) to 2.2 min (bands at 12 k-points) on 32 vCPUs (Intel Xeon), summing to 6.2 min.", "BoltzTraP2, band interpolation and Boltzmann transport (22 atoms, 23 bands, 36 irreducible k-points): 4 s on 4 vCPUs (AMD EPYC).", "BoltzTraP2, band interpolation and search for valleys (22 atoms, 23 bands, 36 irreducible k-points): 2 s on 4 vCPUs (AMD EPYC).", "Together these used 3.8 vCPU-hours."]}}